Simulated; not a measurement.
{"formula": "PdPb2", "space_group": "I4/mcm", "property": "the elastic constants, and the bulk, shear and Young's moduli, in HSE06", "method": {"name": "small strains in HSE06, starting from the crystal as relaxed in HSE06", "program": "dft", "run_in": "HSE06", "as_run": ["The DFT code strained the relaxed crystal in HSE06. Its stresses are corrected for a coarse k-mesh by runs of r²SCAN. r²SCAN has next to no gap there, so a second coarse mesh checks that correction."], "in_general": "The crystal is relaxed in HSE06, with D3 dispersion if its ground state is in HSE06+D3 or has layers, chains or molecules, and strained slightly along each independent direction, in its magnetic order. Each cell's atoms are relaxed on a coarse k-mesh, and r²SCAN's change of stress on a fine one corrects for that, except in magnetic, correlated or nearly gapless insulators. The moduli are Hill's means at 0 K. The DFT code relaxes the crystal and each strained cell's atoms, and gives the stresses. Our own scripts combine them and fit the constants.", "caveats": ["Those differ slightly, which adds to the error of any difference between the runs, and can by itself fail a check."]}, "structure": {"cell": {"a": 6.861, "c": 5.986}, "sites": [["Pd", "4a", 0, 0, 0.25], ["Pb", "8h", 0.1634, 0.6634, 0]], "relaxed_in": "HSE06", "starting_structure": "a measured one from the Crystallography Open Database"}, "values": {"bulk_modulus_in_HSE06_in_GPa": 73, "shear_modulus_in_HSE06_in_GPa": 20, "Young's_modulus_in_HSE06_in_GPa": 55}, "notes_on_the_results": {"notes": ["The DFT code strained the relaxed crystal in HSE06. Its stresses are corrected for a coarse k-mesh by runs of r²SCAN. r²SCAN has next to no gap there, so a second coarse mesh checks that correction.", "Elastic constants in GPa (atoms relaxed under strains of about 2%, x along a and y in the plane of a and b): C₁₁ = 118, C₁₂ = 56.8, C₁₃ = 53.9, C₃₃ = 96.9, C₄₄ = 13.2, C₆₆ = 23.2.", "A polycrystal, by Hill's mean: bulk modulus 73.1 GPa, shear modulus 19.9 GPa, Young's modulus 54.7 GPa, Poisson's ratio 0.38.", "With 216 k-points on the coarse mesh in place of 125, the bulk and shear moduli are 73.0 and 19.0 GPa, and single strains' stiffnesses move by up to 10%.", "Held at HSE06's lattice and not its own, and with its atoms relaxed, r²SCAN gives a bulk modulus of 76.6 GPa and a shear modulus of 19.9 GPa."], "on_the_method": {"caveats": ["With 216 k-points on the coarse mesh in place of 125, the bulk and shear moduli are 73.0 and 19.0 GPa, and single strains' stiffnesses move by up to 10%."]}}, "run_times": {"this_calculation": ["r²SCAN relaxation in a fixed cell for the elastic constants, 5 runs (6 atoms, 12×12×12 k-mesh): from 26 s (3 steps) to 2.5 min (5 steps) on 16 vCPUs, summing to 5.7 min.", "HSE06 relaxation in a fixed cell for the elastic constants, 4 runs (6 atoms, 5×5×5 k-mesh): from 1.8 min (3 steps) to 3.3 min (5 steps) on 16 vCPUs, summing to 10 min.", "r²SCAN single point for the elastic constants, 8 runs (6 atoms): from 4 s (5×5×5 k-mesh) to 7 s (6×6×6 k-mesh) on 4 vCPUs (AMD EPYC), summing to 44 s.", "r²SCAN single point for the elastic constants, 4 runs (6 atoms, 12×12×12 k-mesh): 8 to 16 s each on 16 vCPUs, summing to 49 s.", "HSE06 single point for the elastic constants, 4 runs (6 atoms, 6×6×6 k-mesh): 49 s to 2.0 min each on 16 vCPUs, summing to 5.6 min.", "Together these used 6.1 vCPU-hours."]}}